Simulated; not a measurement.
{"step": "Si–H–Si → Si–Si + H on a nearby anion, in a cell of charge +1", "site": "a vacancy of O", "place": "1.4 Å into the Si from interface 1, Si(001) under SiO₂", "stack": "SiO₂ on Si(001) (model 2)", "series": ["the reactions of one O vacancy (at O238, a vacancy of O) in a stack of SiO₂ on Si(001) (model 2), by the reagent", "the step Si–H–Si → Si–Si + H on a nearby anion, in a cell of charge +1, at the O vacancy of amorphous SiO₂ in a stack of SiO₂ on Si(001) (model 2), by its depth at interface 1, Si(001) under SiO₂"], "model": "The clean cell has 257 atoms and is 12.2 × 12.2 Å in the plane. It repeats 18 Å of Si and 12 Å of amorphous SiO₂, with no vacuum. In the plane the Si has r²SCAN's lattice constant (a = 5.444 Å). The film is one small, fully bonded network of about 2.2 g/cm³, which stands in for the glass. The channel's atoms with one, two and three bonds to O number 5, 4 and 3 at interface 1, and 3, 4 and 5 at interface 2. The cell is one of 48 networks that were annealed by switching bonds under a model of springs, with six H atoms on chosen sorts of site. The learned potential PET-MAD relaxed the lowest, and r²SCAN chose among eight for a low energy, a clean gap, a small field in the channel and a usual density. The cell was aged until 47 anneals and pushes with PET-MAD proposed nothing that r²SCAN put 0.01 eV lower. r²SCAN then relaxed its atoms and its period. A real interface has many local structures, and this is only one.", "method": "Plane-wave PAW DFT in our DFT code, with waves that fade out about a cutoff of 510 eV and end at 561, the one k-point (¼, ¼, ¼) and 0.01 eV of Gaussian smearing. A model of springs sketched routes for this step, with its possible partners and the sides from which they meet. PET-MAD and another learned potential followed those, and proposed 2 routes. The meta-GGA r²SCAN took a single point at each one's top, and relaxed the ends of the lowest 1, with all atoms free in a fixed lattice. It ran a climbing-image nudged elastic band of five inner images on 1 of them. The screened hybrid HSE06 then relaxed that route's ends and band again. The values in the double range-separated hybrid HISS are single points on HSE06's structures. A charge's periodic images are removed by this study's own solution of Komsa and Pasquarello's model for layered dielectrics. A band edge is the bulk's in the same functional, lined up by the potential in its layer. Every functional's start, top and end were solved with a search for lower electronic states. This is one step at one site of one model, and another mechanism can be lower. The energies have no vibrations, tunnelling or temperature.", "known_errors": "Against 10 measured activation energies of H₂'s reaction with dangling bonds and of the H's loss, with zero-point terms, HSE06 was 0.35 eV off on average (16% of their size). That missed our marks, but beat predicting no change between like cases. The others' mean misses were: HISS 0.36 eV (17%), r²SCAN 0.39 eV (18%). At the Si and Ge of a channel, its barriers counted from H₂ in the gas were on average 0.33 eV too low (21%), and its energies to free an H atom 0.48 eV too high (18%). Some of the measured barriers count from H₂ dissolved in the oxide, which could move that first error by 0.1 eV (6%) either way. Those are all in Si, SiGe, SiC or SiO₂, and no other material's, passivant's or step's energy was checked. In 162 cases drawn at random, a wider search from another seed found a top over 0.1 eV lower in r²SCAN for 11, by up to 1.05 eV (65% of its barrier). In 124 cases, VASP's r²SCAN barrier on the same structures differed by 0.01 eV on average (0.9%).", "conventions": "The reaction energy is the end's less the start's. Each is this route's own local minimum, with the reactants or the products side by side, and their lowest form can lie well under it. Atoms keep their numbers in the clean stack, but for added ones and the site's own H, which follow those, and z runs across the layers. Each near atom is given in one periodic image, so a bond may cross the cell's edge. An IAO charge is an atom's charge in our DFT code's intrinsic atomic orbitals. This thin cell's gap is wider than the bulk's, so it can hold a carrier on atoms that it would leave in a thick layer.", "bonds_in_HSE06": {"broken": ["Si5–H258", "Si128–H258"], "formed": ["Si5–Si128", "O226–H258"]}, "barrier_eV": {"HSE06": 1.67, "HISS": 1.89, "r²SCAN": 1.69}, "reverse_barrier_eV": {"HSE06": 1.16, "HISS": 1.31, "r²SCAN": 1.03}, "reaction_energy_eV": {"HSE06": 0.51, "HISS": 0.58, "r²SCAN": 0.66}, "agreement_of_the_functionals": {"spread_of_the_barrier": "0.22 eV, or 13% of HSE06's barrier", "all_give_the_reaction_energy_one_sign": true}, "paths": {"HSE06": {"distance_along_it_angstrom": [0.0, 0.62, 1.32, 2.0, 2.79, 3.62, 4.42], "uncorrected_energy_eV": [0.0, 0.08, 0.48, 1.65, 0.66, 0.51, 0.47], "lengths_angstrom": {"Si5–Si128": [3.23, 3.12, 2.82, 2.57, 2.45, 2.44, 2.43], "Si5–H258": [1.71, 1.76, 1.94, 1.86, 2.27, 2.4, 2.41], "Si128–H258": [1.61, 1.58, 1.54, 1.98, 2.82, 3.24, 3.49], "O226–H258": [2.35, 2.2, 1.96, 1.27, 0.97, 0.97, 0.98]}}, "r²SCAN": {"distance_along_it_angstrom": [0.0, 0.98, 1.96, 2.9, 3.38, 3.96, 4.66], "uncorrected_energy_eV": [0.0, 0.26, 1.68, 0.72, 0.68, 0.66, 0.63], "lengths_angstrom": {"Si5–Si128": [3.25, 3.0, 2.55, 2.44, 2.44, 2.44, 2.44], "Si5–H258": [1.71, 1.9, 1.89, 2.35, 2.39, 2.4, 2.41], "Si128–H258": [1.62, 1.54, 2.0, 2.99, 3.16, 3.29, 3.5], "O226–H258": [2.37, 2.12, 1.26, 0.97, 0.97, 0.97, 0.98]}}}, "hydrogen's_vibrations_in_r²SCAN": {"moving_atoms_with_all_others_held": ["H258"], "harmonic_modes_per_cm": {"start": [570, 668, 1690], "top": ["1506i", 711, 1260], "end": [522, 1191, 3345]}, "zero_point_energy_to_add_eV": {"barrier": {"H": -0.059, "D": -0.042}, "reverse_barrier": {"H": -0.191, "D": -0.135}, "reaction_energy": {"H": 0.132, "D": 0.093}}}, "rates": {"about": "Estimates as (kT/h) exp(−barrier/kT), with any zero-point term above, and with no entropy or tunnelling. They are for atoms that already lie as at that end, so the supply of a reactant isn't in them. A barrier under 0.15 eV has none, nor has a path with no top between its ends, or an end that is held or that lies over a dip. The isotope ratio is from the harmonic partition functions of the modes above. An error of 0.1 eV is a factor of 18 at 125 °C, and of 6 at 400 °C.", "forward at 125 °C": {"log10_per_second": {"HSE06": -7.5, "HISS": -10.3, "r²SCAN": -7.7}, "spread_in_decades": 2.8, "rate_over_that_with_D_for_every_moving_H": 1.9}, "forward at 400 °C": {"log10_per_second": {"HSE06": 1.1, "HISS": -0.6, "r²SCAN": 0.9}, "spread_in_decades": 1.7, "rate_over_that_with_D_for_every_moving_H": 1.6}, "reverse at 125 °C": {"log10_per_second": {"HSE06": 0.7, "HISS": -1.2, "r²SCAN": 2.3}, "spread_in_decades": 3.5, "rate_over_that_with_D_for_every_moving_H": 5.4}, "reverse at 400 °C": {"log10_per_second": {"HSE06": 5.9, "HISS": 4.8, "r²SCAN": 6.9}, "spread_in_decades": 2.1, "rate_over_that_with_D_for_every_moving_H": 2.8}}, "electrons_in_HSE06": {"gap of Si, eV": 1.13, "start": {"iao_charges": {"H258": -0.13, "Si5": 0.76, "Si128": 0.1, "O226": -0.89}, "localised orbitals over the valence edge of Si": [{"eV": 0.99, "spin": "both", "filling": 0.0, "largest_shares": {"Si5": 0.16, "Si128": 0.15, "H258": 0.12, "Si131": 0.05}}]}, "top": {"iao_charges": {"H258": 0.3, "Si5": 0.54, "Si128": -0.24, "O226": -0.82}, "localised orbitals over the valence edge of Si": [{"eV": 0.68, "spin": "both", "filling": 0.0, "largest_shares": {"Si5": 0.18, "H258": 0.1, "Si128": 0.07, "Si131": 0.06}}]}, "end": {"iao_charges": {"H258": 0.43, "Si5": 0.38, "Si128": -0.15, "O226": -0.73}, "localised orbitals over the valence edge of Si": [{"eV": 1.08, "spin": "both", "filling": 0.0, "largest_shares": {"Si5": 0.13, "Si120": 0.08, "Si128": 0.05, "Si111": 0.05}}]}}, "ends_in_HSE06": {"start": [{"atom": "H258", "bonds_angstrom": {"Si128": 1.61, "Si5": 1.715}, "bond_angles_degrees": [152.3]}, {"atom": "Si5", "bonds_angstrom": {"O226": 1.615, "H258": 1.715, "Si111": 2.421, "Si120": 2.425}, "bond_angles_degrees": [89.7, 95.4, 112.6, 114.2, 116.9, 120.8]}, {"atom": "Si128", "bonds_angstrom": {"H258": 1.61, "Si131": 2.325, "Si119": 2.325, "Si114": 2.342}, "bond_angles_degrees": [97.0, 103.3, 105.2, 114.3, 115.9, 121.4]}, {"atom": "O226", "bonds_angstrom": {"Si5": 1.615, "Si153": 1.623}, "bond_angles_degrees": [133.4]}], "end": [{"atom": "H258", "bonds_angstrom": {"O226": 0.978}}, {"atom": "Si5", "bonds_angstrom": {"O226": 1.828, "Si111": 2.422, "Si128": 2.431, "Si120": 2.476}, "bond_angles_degrees": [101.3, 105.4, 106.1, 111.5, 115.7, 115.7]}, {"atom": "Si128", "bonds_angstrom": {"Si131": 2.338, "Si119": 2.345, "Si114": 2.381, "Si5": 2.431}, "bond_angles_degrees": [96.0, 96.7, 106.2, 106.3, 114.3, 137.9]}, {"atom": "O226", "bonds_angstrom": {"H258": 0.978, "Si153": 1.724, "Si5": 1.828}, "bond_angles_degrees": [111.9, 114.8, 129.4]}]}, "near_atoms_in_HSE06_angstrom": {"start": {"H258": [0.24, -0.33, -1.02], "O226": [-0.63, 1.43, 0.26], "Si5": [-0.51, 1.17, -1.33], "Si128": [0.88, -1.73, -1.5], "Si153": [-1.58, 2.38, 1.17], "Si131": [1.69, -3.11, 0.19], "O207": [-0.23, 0.21, 3.51], "O191": [0.73, -3.16, 1.48], "O225": [-0.88, 2.49, 2.6], "O215": [-3.09, 1.81, 1.12], "O202": [1.73, 1.68, 2.64], "Si111": [1.43, 2.2, -2.36], "Si119": [-1.01, -2.55, -2.57], "Si120": [-2.59, 0.94, -2.56], "Si170": [0.3, 1.73, 3.41], "O211": [-1.57, 3.85, 0.52], "Si114": [2.81, -1.16, -2.7], "O221": [3.12, -2.5, 0.66], "O254": [3.24, 2.32, 0.57], "Si127": [3.47, 2.06, -1.03], "Si109": [-1.68, -0.75, -3.92], "Si1": [3.21, 2.14, 2.19], "Si102": [2.02, 0.59, -3.98], "O256": [-4.08, 0.49, -1.94], "Si123": [2.01, -5.2, -1.01], "Si107": [-2.82, 3.03, -3.66], "Si110": [-0.34, -4.35, -3.9], "Si104": [3.32, -3.13, -3.86]}, "top, those over 0.1 Å from the start": {"H258": [0.0, 0.0, 0.0], "O226": [-0.5, 1.15, 0.21], "Si5": [-0.41, 1.0, -1.52], "Si128": [0.69, -1.31, -1.31], "Si153": [-1.47, 2.23, 1.06], "Si131": [1.63, -2.92, 0.16], "O225": [-0.83, 2.37, 2.51], "O215": [-2.98, 1.72, 0.91], "Si119": [-1.0, -2.47, -2.49], "O211": [-1.3, 3.66, 0.34], "Si114": [2.71, -1.09, -2.61], "O221": [3.07, -2.36, 0.64], "Si123": [1.96, -5.03, -1.03], "Si104": [3.27, -3.05, -3.81]}, "end, those over 0.1 Å from the start": {"H258": [0.43, 1.26, 0.84], "O226": [-0.42, 1.32, 0.35], "Si5": [-0.32, 0.81, -1.4], "Si128": [0.74, -1.38, -1.41], "Si131": [1.6, -2.9, 0.14], "O191": [0.68, -3.07, 1.46], "O215": [-2.99, 1.72, 0.9], "O202": [1.64, 1.64, 2.5], "O211": [-1.41, 3.79, 0.42], "O221": [3.05, -2.35, 0.66], "Si123": [1.96, -5.02, -1.02]}}, "run_times": ["r²SCAN relaxation in our DFT code (257 atoms): 65 s on 16 vCPUs (AMD EPYC).", "r²SCAN single point with a search for lower states in our DFT code, 4 runs (257 atoms): 108 to 333 s each on 16 vCPUs (AMD EPYC, Intel Xeon).", "sketches of the reaction's routes from a model of springs: 3 s on 2 vCPUs (AMD EPYC).", "searches for saddles and their ends with a learned potential, and not DFT (257 atoms): 12 s on one shared H100.", "r²SCAN single point in our DFT code, 2 runs (257 atoms): 47 to 53 s each on 16 vCPUs (Intel Xeon).", "r²SCAN relaxation of a reaction's end in our DFT code, 4 runs (257 atoms): 77 to 156 s each on 16 vCPUs (AMD EPYC, Intel Xeon).", "search of the reaction's routes with the learned potential PET-MAD (257 atoms): 302 s on 16 vCPUs (Intel Xeon).", "r²SCAN elastic band in our DFT code (257 atoms): 800 s on 16 vCPUs (AMD EPYC).", "HSE06 relaxation in our DFT code (257 atoms): 22 s on one H200.", "HSE06 single point with a search for lower states in our DFT code, 4 runs (257 atoms): 31 to 37 s each on one H200.", "HSE06 relaxation of a reaction's end in our DFT code, 2 runs (257 atoms): 12 to 14 s each on one H200.", "HSE06 elastic band in our DFT code (257 atoms): 72 s on one H200.", "HISS single point with a search for lower states in our DFT code, 4 runs (257 atoms): 46 to 62 s each on one H200.", "r²SCAN displacements of hydrogen in our DFT code, 3 runs (257 atoms): 162 to 297 s each on 16 vCPUs (Intel Xeon)."]}